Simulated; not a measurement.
{"material": "amorphous Pb₅₀Ba₃₅Bi₁₅ oxide", "nominal_atomic_percent": {"Ba": 16.87, "Bi": 7.23, "O": 51.81, "Pb": 24.1}, "how_its_cells_were_made": "The learned potential PET-MAD-S 1.6 cooled 6 melts of about 101 atoms (starting temperature 3900 to 4400 K) at 85 to 97 K/ps, with its pressure corrected to DFT's, to 45% of their starting temperature, and then to 300 K in a few ps. VASP, in r²SCAN+rVV10 without spin, then relaxed each glass's atoms and volume at 0 K. Springs kept the hot anions from pairing. So fast a quench leaves more disorder than a real glass has, and the composition may really crystallise or unmix.", "cell": "Number 4 of 6. One cell's values scatter about the glass's.", "atoms_in_the_cell": {"Ba": 17, "Bi": 8, "O": 54, "Pb": 25}, "structure": {"method": "A learned potential's quench, last relaxed in r²SCAN+rVV10 by our DFT code.", "cubic_cell_side_angstrom": 13.223, "positions_angstrom": {"Ba": [[3.75, 7.76, 9.53], [10.45, 8.33, 12.09], [8.3, 3.37, 4.61], [8.67, 1.16, 8.28], [10.17, 9.41, 8.27], [11.61, 12.22, 1.85], [2.25, 10.88, 7.33], [10.77, 2.54, 0.64], [5.05, 11.3, 0.95], [3.17, 8.08, 0.85], [13.12, 7.41, 6.66], [6.11, 3.59, 9.11], [2.27, 5.16, 3.01], [5.73, 6.52, 6.18], [11.11, 0.82, 5.1], [8.18, 0.19, 2.52], [5.66, 2.82, 1.27]], "Bi": [[9.52, 4.72, 7.96], [9.26, 7.22, 5.36], [12.75, 6.05, 9.89], [13.12, 5.47, 0.04], [7.66, 0.54, 12.34], [12.39, 3.13, 7.42], [6.63, 8.14, 12.77], [1.07, 1.92, 2.83]], "O": [[10.21, 11.71, 4.0], [1.0, 7.36, 9.19], [6.01, 1.33, 7.37], [7.85, 2.16, 10.63], [6.15, 0.33, 0.64], [2.33, 9.91, 9.67], [4.25, 5.36, 1.2], [0.39, 2.81, 4.63], [0.04, 12.93, 6.31], [10.52, 1.44, 2.8], [12.78, 7.06, 11.92], [7.48, 4.66, 1.91], [11.32, 7.4, 9.32], [8.72, 7.85, 0.9], [6.41, 10.16, 12.25], [11.01, 3.41, 5.88], [11.51, 10.62, 12.97], [8.07, 3.47, 7.19], [0.06, 6.22, 4.28], [8.35, 0.43, 5.44], [13.16, 9.87, 2.88], [8.16, 2.19, 0.3], [0.93, 11.77, 11.56], [1.01, 12.06, 1.25], [8.98, 9.65, 10.52], [8.32, 4.97, 9.64], [2.51, 0.44, 7.87], [0.3, 3.61, 1.92], [10.69, 3.05, 8.67], [7.26, 10.87, 2.63], [0.77, 6.79, 1.43], [8.16, 7.73, 7.11], [9.4, 12.84, 0.19], [3.1, 10.17, 12.82], [5.6, 6.08, 8.61], [12.14, 0.53, 12.92], [5.91, 4.04, 11.91], [4.02, 8.75, 6.61], [5.7, 8.63, 1.37], [10.35, 12.27, 7.29], [12.72, 5.11, 7.69], [3.32, 9.84, 3.02], [11.07, 8.79, 5.8], [12.8, 10.34, 8.08], [7.73, 5.83, 4.77], [4.7, 4.93, 4.26], [8.4, 8.62, 4.01], [4.7, 7.31, 12.0], [11.12, 5.36, 0.61], [4.69, 11.73, 7.66], [6.12, 2.03, 3.96], [3.04, 2.61, 2.95], [1.25, 9.38, 5.46], [5.96, 9.22, 9.18]], "Pb": [[4.1, 5.18, 12.23], [12.33, 12.52, 8.3], [4.53, 0.34, 8.77], [10.83, 12.28, 11.76], [8.13, 4.0, 11.89], [3.11, 11.38, 11.06], [7.17, 10.79, 10.31], [12.43, 7.71, 2.79], [9.2, 9.76, 2.25], [5.85, 10.0, 7.11], [12.29, 10.5, 5.18], [8.91, 11.46, 5.69], [7.38, 7.19, 9.35], [1.84, 0.83, 5.92], [1.06, 0.36, 12.77], [9.32, 6.04, 2.0], [6.2, 9.23, 3.56], [0.22, 9.39, 10.05], [6.11, 0.24, 5.49], [1.67, 11.25, 3.31], [0.58, 10.17, 0.02], [2.93, 8.33, 4.69], [12.03, 4.33, 3.89], [4.31, 2.9, 4.86], [5.96, 6.04, 2.69]]}}, "density": {"method": "The volume that VASP's r²SCAN+rVV10 gave after the learned potential's quench.", "known_error": "It was 4% from the measured density (root mean square) in 45 oxide glasses and dense films.", "g_per_cm3": 7.22}, "thermal_conductivity": {"method": "Calculated by the harmonic theory of Allen and Feldman, in r²SCAN+rVV10 without spin, by our plane-wave PAW DFT code. That relaxed the cell's atoms again at its volume, to 0.003 eV/Å, and found its force constants by perturbation theory, at 500 eV and Γ. They were interpolated to 4×4×4 wavevectors, with the long-ranged forces of the Born charges. A mode's diffusivity sums its couplings to the others by the heat flux, and we gave that sum's delta function a Gaussian's standard deviation of 0.5 meV, which is four spacings of the lower half of the modes. The modes have Bose–Einstein statistics, and the structure is frozen at every temperature. Anharmonicity, the long free paths of sound waves, any electrons' heat and a film's interfaces are left out.", "known_error": "It usually reads low, and it failed its check on films. For about 55 bulk oxide glasses at room temperature, it gave a median 0.8 of the measured value, and 0.65 to 1.1 for eight in ten. About a quarter of those were measured as diffusivities, which we multiplied by our own heat capacities. For 19 oxide and nitride films the median was 0.8 too, but that range was 0.5 to 1.6, and it predicted the changes between one laboratory's films no better than assuming none. In–Zn and In–Ga–Zn oxides read 0.45 to 0.75, and no oxide of Hf or Zr could be checked. Other temperatures are nearly unchecked, and the cold values can be much lower still, as Si₃N₄'s was at 100 K.", "at_300_k_w_per_m_k": 0.336, "along_x_y_and_z_at_300_k_w_per_m_k": [0.343, 0.324, 0.342], "by_temperature_w_per_m_k": {"100 K": 0.219, "150 K": 0.268, "200 K": 0.301, "250 K": 0.322, "300 K": 0.336, "400 K": 0.353, "500 K": 0.361, "600 K": 0.366}}, "dielectric_response": {"method": "Perturbation theory in r²SCAN+rVV10 by our DFT code, on a shifted 2×2×2 mesh, with the ions' part from the harmonic modes at Γ. One soft mode can dominate that part in a cell.", "known_error": "These weren't themselves checked against measurements. In 356 oxide cells both constants were a median 2% above those of a method in VASP, whose static constant erred by about 25% against measured oxides. That one was 1.6 to 1.8 times too high for five of nine films with much La or Zr, and only 0.4 to 0.6 of the four highest measured constants, those of Nb₂O₅, SrTa₂O₆, LaLuO₃ and a bismuth borate.", "electronic_dielectric_constant": 4.78, "static_dielectric_constant": 17.4, "mean_born_charges_e": {"Ba": 2.74, "Bi": 3.13, "O": -2.47, "Pb": 2.48}}, "run_times": ["r²SCAN+rVV10 relaxation, perturbation theory with a field and Allen–Feldman sums in our DFT code (104 atoms): 2,576 s on 16 vCPUs (AMD EPYC)."]}